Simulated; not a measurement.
{"formula": "ZnInON", "space_group": "Pmc2_1", "property": "band gap", "method": {"name": "HSE06, without phonons or spin–orbit coupling, but for the values that name the coupling", "program": "dft", "known_error": "In our tests on 150 semiconductors to which it gave 1 to 4 eV, HSE06 missed the measured gap by 0.3 eV on average, and was up to about 1 eV too narrow in ionic ones."}, "values": {"band_gap_eV": 1.34, "gap_type": "direct", "valence_top_at": "Γ", "conduction_bottom_at": "Γ", "least_direct_gap_eV": 1.34, "band_gap_with_spin_orbit_eV": 1.34}, "structure": {"cell": {"a": 3.48, "b": 5.803, "c": 5.474}, "sites": [["Zn", "2a", 0, 0.1532, 0], ["In", "2b", 0.5, 0.3176, 0.4899], ["O", "2b", 0.5, 0.3267, 0.8824], ["N", "2a", 0, 0.1616, 0.3601]], "relaxed_in": "r²SCAN", "starting_structure": "a calculated one from the Open Quantum Materials Database"}, "ground_state": {"method": "r²SCAN", "program": "dft", "energy_above_hull_meV_per_atom": 58, "band_gap_eV": 0.47, "magnetic_order": "none"}, "notes_on_the_results": {"notes": ["Spin–orbit coupling doesn't change the gap in r²SCAN on this structure, and so is taken not to change HSE06's."]}, "run_times": {"this_property": ["HSE06 single point with band energies (8 atoms, 160 k-points, bands at 3 k-points): 32 s on 16 vCPUs (AMD EPYC).", "r²SCAN+SOC single point with band energies (8 atoms, 144 k-points, with a search for the band edges over many further k-points): 18 s on 16 vCPUs (AMD EPYC).", "Together these used 13 vCPU-minutes.", "Of these, the runs added for a study of the band edges with spin–orbit coupling (methods run: r²SCAN+SOC) used 4.8 vCPU-minutes.", "A calculation may also rest on runs that weren't added for it."]}}